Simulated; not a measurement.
{"formula": "CH4NaO7P2Sm", "space_group": "P2_1/c", "property": "relaxed structure and formation energy", "method": {"name": "r²SCAN+rVV10", "program": "our DFT code", "known_error": "On molecular and organic crystals with hydrogen in our tests, none with a Hubbard U, it put 14 formation energies 0.1 eV per atom below their measured enthalpies, and made volumes 5% too small, on average. Its competing phases and elements may have used any of our builds. Put on one zero, their energies agreed within 0.13 meV per atom in nine of ten, but about one magnetic run in fifty ended in another state."}, "notes": ["The hull is built from a list of measured and predicted phases of these elements, in the same method. Most of those were relaxed by a learned potential and then loosely by DFT, which in a few left the potential's cell as it was.", "The formation energy leaves out zero-point energy, which matters with so much hydrogen.", "An organic compound can lie far above the hull and still keep, since its bonds change only over high barriers.", "The groups are judged by their atoms' distances, and leave out bonds to metals.", "A label such as H1 counts that element's sites, in the structure's order.", "Our list of phases has no other structure of this formula, so none was compared.", "Sm is calculated as trivalent, with its 4f electrons held in the core, so their moment and levels are left out. Its PAW file is pslibrary's, regenerated with an added f projector that was set by agreement with VASP.", "Holding 4f in the core leaves false steps in formation energy from one lanthanide to the next. In our tests against measurement, and relative to La₂O₃, the sesquioxides in plain r²SCAN are bound too weakly by 0.4 eV for each Pr, 0.25 for Nd and 0.1 for Sm, and too strongly by up to 0.1 for Tb to Er and 0.2 for Tm. Gd's and Lu's, with 4f in the valence, are 0.15 and 0.2 too weak on that scale. The steps are smaller in alloys. The energy above the hull mostly cancels these steps. A frozen 4f shell overstates the lanthanides' contraction. In our r²SCAN tests against measured cells, insulators' volumes were typically 2% too large with Pr or Nd and 1 to 2% too small with Dy to Tm, against 0.5% too large with Y, La or Lu. Sm's empty 4f level may really lie below the conduction band, and narrow the gap.", "The gap in r²SCAN+rVV10 is usually too narrow, unless a real 4f level lies inside it."], "structure": {"cell": {"a": 6.662, "b": 14.883, "c": 6.66, "beta": 90.45}, "sites": [["Na", "4e", 0.1905, 0.0307, 0.135], ["Sm", "4e", 0.3258, 0.5969, 0.1052], ["H", "4e", -0.0032, 0.1955, 0.2498], ["H", "4e", 0.1443, 0.7095, 0.4353], ["H", "4e", 0.1843, 0.2074, 0.8935], ["H", "4e", 0.317, 0.2462, 0.6813], ["C", "4e", 0.291, 0.1879, 0.7772], ["P", "4e", 0.175, 0.0998, 0.6326], ["P", "4e", 0.4702, 0.6598, 0.6066], ["O", "4e", 0.0083, 0.6391, 0.9702], ["O", "4e", 0.0707, 0.6637, 0.3579], ["O", "4e", 0.1319, 0.0208, 0.7744], ["O", "4e", 0.3253, 0.0631, 0.4759], ["O", "4e", 0.3587, 0.598, 0.749], ["O", "4e", 0.3621, 0.7494, 0.5711], ["O", "4e", 0.4873, 0.113, 0.0937]], "relaxed_in": "r²SCAN+rVV10", "before_relaxation": {"source": "a measured one from the Crystallography Open Database", "space_group": "P2_1/c", "cell": {"a": 6.701, "b": 15.048, "c": 6.686, "beta": 90.59}, "sites": [["Na", "4e", 0.1931, 0.0289, 0.1357], ["Sm", "4e", 0.327, 0.5988, 0.1031], ["H", "4e", 0.003, 0.187, 0.244], ["H", "4e", 0.121, 0.709, 0.425], ["H", "4e", 0.1994, 0.203, 0.8801], ["H", "4e", 0.3095, 0.2354, 0.6885], ["C", "4e", 0.2913, 0.1848, 0.7766], ["P", "4e", 0.1758, 0.0971, 0.6344], ["P", "4e", 0.4714, 0.6601, 0.606], ["O", "4e", 0.0085, 0.6357, 0.9654], ["O", "4e", 0.0694, 0.6656, 0.3537], ["O", "4e", 0.1354, 0.0192, 0.7755], ["O", "4e", 0.324, 0.0622, 0.4768], ["O", "4e", 0.3575, 0.6005, 0.748], ["O", "4e", 0.3687, 0.7497, 0.5706], ["O", "4e", 0.4891, 0.1131, 0.0925]]}}, "values": {"formation_energy_eV_per_atom": -2.034, "energy_above_hull_meV_per_atom": 59, "band_gap_eV": 6.05, "gap_is_direct": true, "least_direct_gap_eV": 6.05, "density_g_per_cm3": 3.65, "volume_Å3_per_atom": 10.32, "magnetic_order_without_4f_moments": "none", "covalent_groups_of_non_metals_per_formula_unit": {"H2O": 1, "CH2O6P2": 1}, "dimensions_of_bonding": 3, "is_polar": false, "nearest_neighbours_Å": {"H–O": 0.97, "H–C": 1.09, "P–O": 1.51, "Sm–O": 2.31, "Na–O": 2.34}, "neighbours": {"Na": "6 O at 2.34 to 2.64 Å [NaO₆ octahedron, uneven bonds, angles 69 to 110°]", "Sm": "8 O at 2.31 to 2.60 Å", "H1": "1 O at 0.97 Å, facing 1 O at 2.05 Å (O–H···O 118°)", "H2": "1 O at 0.98 Å, facing 1 O at 1.80 Å (O–H···O 152°)", "H3 and H4": "1 C at 1.09 Å", "C": "2 H at 1.09 Å (108° apart) and 2 P at 1.80 and 1.81 Å (P–C–P 116°)", "P1 and P2": "3 O at 1.51 to 1.55 Å and 1 C at 1.80 to 1.81 Å", "O1 and O6": "1 P at 1.51 to 1.53 Å and 1 Sm at 2.31 to 2.38 Å", "O2": "2 H at 0.97 and 0.98 Å (106° apart), 1 Sm at 2.60 Å and 1 Na at 2.64 Å", "O3": "1 P at 1.54 Å, 2 Na at 2.36 and 2.43 Å and 1 Sm at 2.46 Å", "O4": "1 P at 1.55 Å, 2 Sm at 2.44 and 2.53 Å and 1 Na at 2.48 Å", "O5 and O7": "1 P at 1.52 to 1.53 Å, 1 Na at 2.34 Å and 1 Sm at 2.36 to 2.38 Å"}, "shortest_distances_of_other_pairs_Å": {"Na–Na": 3.23, "Na–Sm": 3.77, "Sm–Sm": 3.97}, "lowest_mixture_of_other_formulas": [{"formula": "SmPO4", "space_group": "P2_1/c", "share_of_atoms": 0.375, "formation_energy_eV_per_atom": -3.333, "structure_is_from": "the Materials Project"}, {"formula": "CH4", "space_group": "I-43m", "share_of_atoms": 0.312, "formation_energy_eV_per_atom": -0.258, "structure_is_from": "the Materials Project"}, {"formula": "NaPO3", "space_group": "P-1", "share_of_atoms": 0.312, "formation_energy_eV_per_atom": -2.44, "structure_is_from": "the Materials Project"}], "energy_above_that_mixture_meV_per_atom": 59}, "measured": ["Measured at 100 K: a = 6.701 Å, b = 15.048 Å, c = 6.686 Å and β = 90.59° (Diwu et al., Inorganic Chemistry, 2012; COD 4329539). The relaxed volume is 2.0% smaller. In the measured cell, the relaxed fractional coordinates put every atom but H within 0.06 Å of its measured place, and every H within 0.18 Å. A measured place of H is often rough, above all where it was found with X-rays, which hardly see H and put it too near the atom that it is bonded to.", "Measured: volume 10.53 Å³/atom (100 K, diffraction)."], "notes_on_the_results": {"notes": ["DFT reaches this structure both by itself and after a learned potential has taken the relaxation's first steps. No distortion of lower symmetry was looked for, except any that an order of spins or orbitals brings, so the crystal may be unstable against one.", "Through its 6 O, Na shares edges with 1 Na and 3 Sm, and corners with 1 Sm and 5 P. Through its 8 O, Sm shares edges with 3 Na, 1 Sm and 1 P, and corners with 1 Na and 5 P. Through its 1 C and 3 O, P1 shares an edge with 1 Sm, and corners with 3 Na, 2 Sm and 1 P (P–C–P 116°). Through its 1 C and 3 O, P2 shares corners with 2 Na, 3 Sm and 1 P (P–C–P 116°).", "The formation energy is relative to bcc Na, rhombohedral Sm, H₂ molecules, graphite, black P (measured enthalpies usually start from red P or else from white P, which lies higher) and O₂ molecules.", "The relaxed crystal is itself among the listed phases, one from the Materials Project, and the Materials Project or the COD lists a sample in its space group.", "No moments survive from a start with parallel spins.", "The band gap is direct, at Γ."]}, "run_times": {"relaxation_and_ground_state": ["The learned potential PET-OMat, first guess at the structure, which DFT may not use (64 atoms): 29 s on 4 vCPUs (AMD EPYC).", "Our DFT code, r²SCAN+rVV10 single point, 3 runs (64 atoms): from 25 s (16 k-points, spin-polarised) to 30 s (64 k-points) on 16 vCPUs (AMD EPYC), summing to 83 s.", "Our DFT code, r²SCAN+rVV10 relaxation, 2 runs (64 atoms): 27 s (16 k-points, 9 steps) and 31 s (12 k-points, 8 steps) on 16 vCPUs (AMD EPYC).", "Our DFT code, r²SCAN+rVV10 single point with band energies, 2 runs (64 atoms, 16 k-points): 20 s (bands at 6 k-points) and 36 s (bands at 57 k-points) on 16 vCPUs (AMD EPYC).", "Together these used 54 vCPU-minutes."]}}